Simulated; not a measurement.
{"material": "amorphous Si₆₁Y₃₉ oxynitride with 14% N", "nominal_atomic_percent": {"N": 8.79, "O": 53.99, "Si": 22.7, "Y": 14.51}, "how_its_cells_were_made": "The learned potential PET-MAD-S 1.6 cooled 6 melts of about 100 atoms (starting temperature 4000 to 4400 K) at 88 to 97 K/ps, with its pressure corrected to DFT's, to 45% of their starting temperature, and then to 300 K in a few ps. VASP, in r²SCAN+rVV10 without spin, then relaxed each glass's atoms and volume at 0 K. Springs kept the hot anions from pairing. So fast a quench leaves more disorder than a real glass has, and the composition may really crystallise or unmix.", "cells": 6, "density": {"method": "The volume that VASP's r²SCAN+rVV10 gave after the learned potential's quench.", "known_error": "It was 4% from the measured density (root mean square) in 45 oxide glasses and dense films.", "g_per_cm3": 3.72}, "thermal_conductivity": {"method": "Calculated by the harmonic theory of Allen and Feldman, in r²SCAN+rVV10 without spin, by our plane-wave PAW DFT code. That relaxed each cell's atoms again at its volume, to 0.003 eV/Å, and found its force constants by perturbation theory, at 500 eV and Γ. They were interpolated to 4×4×4 wavevectors, with the long-ranged forces of the Born charges. A mode's diffusivity sums its couplings to the others by the heat flux, and we gave that sum's delta function a Gaussian's standard deviation of 1.3 to 1.4 meV, which is four spacings of the lower half of the modes. The modes have Bose–Einstein statistics, and the structure is frozen at every temperature. Anharmonicity, the long free paths of sound waves, any electrons' heat and a film's interfaces are left out.", "known_error": "It usually reads low, and it failed its check on films. For about 55 bulk oxide glasses at room temperature, it gave a median 0.8 of the measured value, and 0.65 to 1.1 for eight in ten. About a quarter of those were measured as diffusivities, which we multiplied by our own heat capacities. For 19 oxide and nitride films the median was 0.8 too, but that range was 0.5 to 1.6, and it predicted the changes between one laboratory's films no better than assuming none. In–Zn and In–Ga–Zn oxides read 0.45 to 0.75, and no oxide of Hf or Zr could be checked. Other temperatures are nearly unchecked, and the cold values can be much lower still, as Si₃N₄'s was at 100 K.", "numerical_tests": "In tests on three to fourteen oxide cells each, other k-points, a higher cutoff or HSE06 moved the value at 300 K by under 2%. Twice the atoms moved Al₂O₃'s by 2%, and SiO₂'s by −1 ± 8%. VASP's force constants, with our own sum, agreed within 3% in two cells.", "cautions": ["Some of these results are doubtful; see the notes after them."], "at_300_k_w_per_m_k": 0.776, "its_standard_error_over_the_cells": 0.02, "by_cell_at_300_k_w_per_m_k": {"1": 0.762, "2": 0.709, "3": 0.823, "4": 0.812, "5": 0.754, "6": 0.794}, "thermal_diffusivity_at_300_k_mm2_per_s": 0.37, "by_temperature_w_per_m_k": {"100 K": 0.402, "150 K": 0.549, "200 K": 0.65, "250 K": 0.722, "300 K": 0.776, "400 K": 0.847, "500 K": 0.891, "600 K": 0.918}, "notes_on_the_results": {"cautions": ["In cell 3, some interpolated modes away from Γ are imaginary, and are left out."]}}, "minimum_thermal_conductivity": {"method": "Cahill and Pohl's formula, for comparison, with the speeds of sound from Voigt's averages of VASP's r²SCAN+rVV10 elastic constants. For those a learned potential proposed how the ions follow a strain.", "known_error": "For about 75 oxides and nitrides, the value at 300 K was a median 1.0 times the measured one, and 0.7 to 1.6 for eight in ten. Such cells' Young's moduli average about a fifth under the measured ones, so the speeds are probably a tenth low.", "longitudinal_and_transverse_speeds_km_per_s": [6.0, 3.23], "at_300_k_w_per_m_k": 1.1, "at_high_temperature_w_per_m_k": 1.3}, "thermodynamics": {"method": "Our harmonic sums over the same r²SCAN+rVV10 modes of our DFT code, at constant volume.", "known_error": "They weren't checked against measurements. They leave out anharmonicity, expansion, the glass transition and the configurational entropy.", "heat_capacity_j_per_g_k": {"100 K": 0.214, "150 K": 0.331, "200 K": 0.426, "250 K": 0.502, "300 K": 0.563, "400 K": 0.652, "500 K": 0.708, "600 K": 0.746}, "vibrational_entropy_at_300_k_j_per_k_and_mole_of_atoms": 16.1, "zero_point_energy_mev_per_atom": 89.4}, "vibrations": {"method": "Our sums over the same harmonic r²SCAN+rVV10 modes and Allen–Feldman diffusivities of our DFT code, with the cells pooled. A participation ratio is 1 where all atoms share a mode's energy equally.", "known_error": "They weren't checked against measurements. In four cells of various glasses, VASP's wavenumbers agreed within about 5 cm⁻¹ (root mean square). So small a cell describes the lowest band poorly, and overstates a localised mode's participation ratio.", "columns": ["per cent of the modes", "their mean diffusivity in mm²/s", "per cent of the conductivity at 300 K", "their mean participation ratio at Γ", "per cent of the infrared intensity at Γ, by the Born charges of every cell"], "by_wavenumber_per_cm": {"0 to 100": [5.9, 0.786, 18.9, 0.24, 0.7], "100 to 200": [15.5, 0.5, 30.6, 0.33, 3.9], "200 to 300": [14.7, 0.347, 18.7, 0.42, 6.7], "300 to 400": [12.7, 0.288, 12.0, 0.4, 7.5], "400 to 500": [12.1, 0.281, 9.7, 0.39, 11.2], "500 to 600": [8.9, 0.238, 5.1, 0.33, 7.4], "600 to 700": [4.4, 0.137, 1.2, 0.2, 4.4], "700 to 800": [4.7, 0.133, 1.0, 0.17, 7.0], "800 to 900": [5.4, 0.106, 0.7, 0.12, 13.3], "900 to 1000": [7.5, 0.165, 1.1, 0.16, 19.7], "1000 to 1100": [5.5, 0.201, 0.8, 0.14, 11.9], "1100 to 1200": [2.1, 0.168, 0.2, 0.06, 4.9], "1200 to 1300": [0.3, 0.12, 0.0, 0.03, 0.8], "1300 to 1400": [0.1, 0.04, 0.0, 0.02, 0.5]}}, "dielectric_response": {"method": "Perturbation theory in r²SCAN+rVV10 by our DFT code, on a shifted 2×2×2 mesh, with the ions' part from the harmonic modes at Γ. One soft mode can dominate that part in a cell, so these are medians over every cell.", "known_error": "These weren't themselves checked against measurements. In 356 oxide cells both constants were a median 2% above those of a method in VASP, whose static constant erred by about 25% against measured oxides. That one was 1.6 to 1.8 times too high for five of nine films with much La or Zr, and only 0.4 to 0.6 of the four highest measured constants, those of Nb₂O₅, SrTa₂O₆, LaLuO₃ and a bismuth borate.", "electronic_dielectric_constant": 3.16, "static_dielectric_constant": 9.98, "mean_born_charges_e": {"N": -2.26, "O": -1.97, "Si": 3.22, "Y": 3.69}}, "run_times": ["r²SCAN+rVV10 relaxation, perturbation theory with a field and Allen–Feldman sums in our DFT code, 6 runs (97 to 102 atoms): 385 to 506 s each on 16 vCPUs (AMD EPYC)."]}